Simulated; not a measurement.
{"formula": "Zr2ON2", "space_group": "P1", "property": "electric field gradients and quadrupole couplings", "method": {"name": "r²SCAN", "program": "dft", "known_error": "In our tests on 74 crystals, 83 quadrupole couplings of various elements lay typically 10% from the measured ones, and within 25% four times in five, though small ones can be far off."}, "notes": ["The gradients are for atoms at rest. Vzz is the tensor's principal value of largest size. A coupling is the size of eQVzz/h, for the isotope's tabulated quadrupole moment Q (Stone, IAEA, INDC(NDS)-0833, 2021). A site's number counts its element's sites in the structure's order.", "The remaining notes are on the crystal's structure and ground state.", "The gap in r²SCAN is typically 20 to 30% too narrow, by our tests."], "caution": "Some of these results are doubtful; see the notes after them.", "structure": {"cell": {"a": 8.774, "b": 8.79, "c": 8.79, "alpha": 109.49, "beta": 109.56, "gamma": 109.32}, "sites": [["Zr", "1a", 0, 0, 0], ["Zr", "1a", 0.0025, 0.5022, 0.5137], ["Zr", "1a", 0.0417, 0.324, 0.8], ["Zr", "1a", 0.2159, 0.0271, 0.7511], ["Zr", "1a", 0.2484, 0.782, 0.0385], ["Zr", "1a", 0.258, 0.2833, 0.5302], ["Zr", "1a", 0.2815, 0.5247, 0.3217], ["Zr", "1a", 0.4671, 0.2354, 0.2854], ["Zr", "1a", 0.4917, 0.0663, 0.5678], ["Zr", "1a", 0.5105, 0.5718, 0.0826], ["Zr", "1a", 0.5362, 0.8156, 0.787], ["Zr", "1a", 0.7202, 0.0344, 0.2576], ["Zr", "1a", 0.7394, 0.2707, 0.0391], ["Zr", "1a", 0.7659, 0.7898, 0.5506], ["Zr", "1a", 0.7795, 0.5301, 0.8198], ["Zr", "1a", 0.9617, 0.7491, 0.2928], ["O", "1a", 0.025, 0.5202, 0.2633], ["O", "1a", 0.0266, 0.7916, 0.0854], ["O", "1a", 0.2931, 0.3166, 0.8093], ["O", "1a", 0.4776, 0.7675, 0.9932], ["O", "1a", 0.512, 0.8105, 0.5264], ["O", "1a", 0.5237, 0.5113, 0.3015], ["O", "1a", 0.7878, 0.2691, 0.8032], ["O", "1a", 0.9792, 0.2338, 0.5079], ["N", "1a", 0.0085, 0.5496, 0.7669], ["N", "1a", 0.2084, 0.2526, 0.2672], ["N", "1a", 0.2145, 0.0091, 0.4888], ["N", "1a", 0.2411, 0.5403, 0.0731], ["N", "1a", 0.2613, 0.0147, 0.0034], ["N", "1a", 0.2824, 0.5548, 0.5858], ["N", "1a", 0.4814, 0.0418, 0.8083], ["N", "1a", 0.4887, 0.0023, 0.3095], ["N", "1a", 0.523, 0.3221, 0.574], ["N", "1a", 0.7036, 0.5069, 0.0255], ["N", "1a", 0.7208, 0.2982, 0.2812], ["N", "1a", 0.7411, 0.7366, 0.7665], ["N", "1a", 0.7591, 0.8243, 0.3109], ["N", "1a", 0.7945, 0.0529, 0.0545], ["N", "1a", 0.9764, 0.0554, 0.7761], ["N", "1a", 0.9903, 0.7478, 0.5482]], "relaxed_in": "r²SCAN", "starting_structure": "a calculated one from the Materials Project"}, "values": {"sites": {"Zr1": {"Vzz_1e21_V_per_m2": 10.3, "asymmetry": 0.79, "isotope": "91Zr", "quadrupole_coupling_size_MHz": 44.0, "highest_NQR_line_MHz": 12.0}, "Zr2": {"Vzz_1e21_V_per_m2": -4.45, "asymmetry": 0.19, "isotope": "91Zr", "quadrupole_coupling_size_MHz": 18.9, "highest_NQR_line_MHz": 5.64}, "Zr3": {"Vzz_1e21_V_per_m2": -10.9, "asymmetry": 0.4, "isotope": "91Zr", "quadrupole_coupling_size_MHz": 46.3, "highest_NQR_line_MHz": 13.5}, "Zr4": {"Vzz_1e21_V_per_m2": 9.21, "asymmetry": 0.88, "isotope": "91Zr", "quadrupole_coupling_size_MHz": 39.2, "highest_NQR_line_MHz": 10.6}, "Zr5": {"Vzz_1e21_V_per_m2": 14.2, "asymmetry": 0.36, "isotope": "91Zr", "quadrupole_coupling_size_MHz": 60.4, "highest_NQR_line_MHz": 17.7}, "Zr6": {"Vzz_1e21_V_per_m2": 12.2, "asymmetry": 0.49, "isotope": "91Zr", "quadrupole_coupling_size_MHz": 51.9, "highest_NQR_line_MHz": 14.9}, "Zr7": {"Vzz_1e21_V_per_m2": -9.6, "asymmetry": 0.23, "isotope": "91Zr", "quadrupole_coupling_size_MHz": 40.8, "highest_NQR_line_MHz": 12.1}, "Zr8": {"Vzz_1e21_V_per_m2": -7.64, "asymmetry": 0.38, "isotope": "91Zr", "quadrupole_coupling_size_MHz": 32.5, "highest_NQR_line_MHz": 9.51}, "Zr9": {"Vzz_1e21_V_per_m2": -10.5, "asymmetry": 0.77, "isotope": "91Zr", "quadrupole_coupling_size_MHz": 44.5, "highest_NQR_line_MHz": 12.2}, "Zr10": {"Vzz_1e21_V_per_m2": -11.7, "asymmetry": 0.74, "isotope": "91Zr", "quadrupole_coupling_size_MHz": 49.8, "highest_NQR_line_MHz": 13.7}, "Zr11": {"Vzz_1e21_V_per_m2": -8.56, "asymmetry": 0.65, "isotope": "91Zr", "quadrupole_coupling_size_MHz": 36.4, "highest_NQR_line_MHz": 10.2}, "Zr12": {"Vzz_1e21_V_per_m2": -8.03, "asymmetry": 0.73, "isotope": "91Zr", "quadrupole_coupling_size_MHz": 34.2, "highest_NQR_line_MHz": 9.45}, "Zr13": {"Vzz_1e21_V_per_m2": 13.3, "asymmetry": 0.2, "isotope": "91Zr", "quadrupole_coupling_size_MHz": 56.7, "highest_NQR_line_MHz": 16.9}, "Zr14": {"Vzz_1e21_V_per_m2": 11.8, "asymmetry": 0.46, "isotope": "91Zr", "quadrupole_coupling_size_MHz": 50.0, "highest_NQR_line_MHz": 14.4}, "Zr15": {"Vzz_1e21_V_per_m2": -4.85, "asymmetry": 0.24, "isotope": "91Zr", "quadrupole_coupling_size_MHz": 20.6, "highest_NQR_line_MHz": 6.12}, "Zr16": {"Vzz_1e21_V_per_m2": -9.43, "asymmetry": 0.78, "isotope": "91Zr", "quadrupole_coupling_size_MHz": 40.1, "highest_NQR_line_MHz": 11.0}, "O1": {"Vzz_1e21_V_per_m2": 1.94, "asymmetry": 0.65, "isotope": "17O", "quadrupole_coupling_size_MHz": 1.2, "highest_NQR_line_MHz": 0.336}, "O2": {"Vzz_1e21_V_per_m2": 2.19, "asymmetry": 0.67, "isotope": "17O", "quadrupole_coupling_size_MHz": 1.36, "highest_NQR_line_MHz": 0.379}, "O3": {"Vzz_1e21_V_per_m2": 2.23, "asymmetry": 0.75, "isotope": "17O", "quadrupole_coupling_size_MHz": 1.38, "highest_NQR_line_MHz": 0.38}, "O4": {"Vzz_1e21_V_per_m2": 1.67, "asymmetry": 0.71, "isotope": "17O", "quadrupole_coupling_size_MHz": 1.04, "highest_NQR_line_MHz": 0.288}, "O5": {"Vzz_1e21_V_per_m2": 1.8, "asymmetry": 0.8, "isotope": "17O", "quadrupole_coupling_size_MHz": 1.11, "highest_NQR_line_MHz": 0.304}, "O6": {"Vzz_1e21_V_per_m2": -1.72, "asymmetry": 0.72, "isotope": "17O", "quadrupole_coupling_size_MHz": 1.07, "highest_NQR_line_MHz": 0.295}, "O7": {"Vzz_1e21_V_per_m2": 2.34, "asymmetry": 0.67, "isotope": "17O", "quadrupole_coupling_size_MHz": 1.45, "highest_NQR_line_MHz": 0.405}, "O8": {"Vzz_1e21_V_per_m2": 1.73, "asymmetry": 0.95, "isotope": "17O", "quadrupole_coupling_size_MHz": 1.07, "highest_NQR_line_MHz": 0.285}, "N1": {"Vzz_1e21_V_per_m2": 1.44, "asymmetry": 0.07, "Vzz_axis": "at 71° to its shortest bond (to Zr)", "isotope": "14N", "quadrupole_coupling_size_MHz": 0.712, "highest_NQR_line_MHz": 0.547}, "N2": {"Vzz_1e21_V_per_m2": -1.07, "asymmetry": 0.68, "Vzz_axis": "at 68° to its shortest bond (to Zr)", "isotope": "14N", "quadrupole_coupling_size_MHz": 0.531, "highest_NQR_line_MHz": 0.489}, "N3": {"Vzz_1e21_V_per_m2": -1.17, "asymmetry": 0.98, "isotope": "14N", "quadrupole_coupling_size_MHz": 0.576, "highest_NQR_line_MHz": 0.573}, "N4": {"Vzz_1e21_V_per_m2": -1.21, "asymmetry": 0.38, "Vzz_axis": "at 48° to its shortest bond (to Zr)", "isotope": "14N", "quadrupole_coupling_size_MHz": 0.596, "highest_NQR_line_MHz": 0.503}, "N5": {"Vzz_1e21_V_per_m2": 1.22, "asymmetry": 0.91, "Vzz_axis": "at 57° to its shortest bond (to Zr)", "isotope": "14N", "quadrupole_coupling_size_MHz": 0.604, "highest_NQR_line_MHz": 0.59}, "N6": {"Vzz_1e21_V_per_m2": 1.02, "asymmetry": 0.68, "Vzz_axis": "at 69° to its shortest bond (to Zr)", "isotope": "14N", "quadrupole_coupling_size_MHz": 0.505, "highest_NQR_line_MHz": 0.465}, "N7": {"Vzz_1e21_V_per_m2": -1.32, "asymmetry": 0.98, "isotope": "14N", "quadrupole_coupling_size_MHz": 0.654, "highest_NQR_line_MHz": 0.65}, "N8": {"Vzz_1e21_V_per_m2": 1.37, "asymmetry": 0.29, "Vzz_axis": "at 66° to its shortest bond (to Zr)", "isotope": "14N", "quadrupole_coupling_size_MHz": 0.678, "highest_NQR_line_MHz": 0.558}, "N9": {"Vzz_1e21_V_per_m2": 1.65, "asymmetry": 0.44, "Vzz_axis": "at 63° to its shortest bond (to Zr)", "isotope": "14N", "quadrupole_coupling_size_MHz": 0.814, "highest_NQR_line_MHz": 0.699}, "N10": {"Vzz_1e21_V_per_m2": 1.46, "asymmetry": 0.82, "Vzz_axis": "at 79° to its shortest bond (to Zr)", "isotope": "14N", "quadrupole_coupling_size_MHz": 0.722, "highest_NQR_line_MHz": 0.689}, "N11": {"Vzz_1e21_V_per_m2": 1.18, "asymmetry": 0.99, "isotope": "14N", "quadrupole_coupling_size_MHz": 0.584, "highest_NQR_line_MHz": 0.583}, "N12": {"Vzz_1e21_V_per_m2": 1.05, "asymmetry": 0.41, "Vzz_axis": "at 67° to its shortest bond (to Zr)", "isotope": "14N", "quadrupole_coupling_size_MHz": 0.519, "highest_NQR_line_MHz": 0.442}, "N13": {"Vzz_1e21_V_per_m2": 1.03, "asymmetry": 0.82, "Vzz_axis": "at 31° to its shortest bond (to Zr)", "isotope": "14N", "quadrupole_coupling_size_MHz": 0.508, "highest_NQR_line_MHz": 0.485}, "N14": {"Vzz_1e21_V_per_m2": 1.35, "asymmetry": 0.72, "Vzz_axis": "at 36° to its shortest bond (to Zr)", "isotope": "14N", "quadrupole_coupling_size_MHz": 0.667, "highest_NQR_line_MHz": 0.62}, "N15": {"Vzz_1e21_V_per_m2": -1.27, "asymmetry": 0.55, "Vzz_axis": "at 27° to its shortest bond (to Zr)", "isotope": "14N", "quadrupole_coupling_size_MHz": 0.627, "highest_NQR_line_MHz": 0.557}, "N16": {"Vzz_1e21_V_per_m2": 1.28, "asymmetry": 0.42, "Vzz_axis": "at 64° to its shortest bond (to Zr)", "isotope": "14N", "quadrupole_coupling_size_MHz": 0.631, "highest_NQR_line_MHz": 0.54}}}, "ground_state": {"method": "r²SCAN", "program": "dft", "energy_above_hull_meV_per_atom": 0, "magnetic_order": "none"}, "notes_on_the_results": {"notes": ["By Löwdin's projections, N1's p orbital along the axis of Vzz holds 1.41 electrons, and the two across it 1.45 each on average; N10's p orbital along the axis of Vzz holds 1.42 electrons, and the two across it 1.45 each on average; N9's p orbital along the axis of Vzz holds 1.40 electrons, and the two across it 1.44 each on average. These counts move charge from anions to cations, so they compare only between sites with like neighbours, and to about 0.03 electron. In our tests an imbalance of under 0.2 electron followed the gradient poorly.", "Where the asymmetry is near 1, Vzz's sign and axis say little."]}, "run_times": {"this_property": ["r²SCAN single point with electric field gradients (40 atoms, 96 k-points): 55 s on 16 vCPUs (AMD EPYC).", "r²SCAN single point (40 atoms, 96 k-points): 73 s on 16 vCPUs (AMD EPYC).", "Together these used 34 vCPU-minutes."]}}